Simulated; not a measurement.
{"formula": "CaCu3V4O12", "space_group": "R-3", "property": "effective masses", "method": {"name": "HSE06 without spin–orbit coupling or phonons, as the bare bands' conductivity masses, averaged over each edge's carriers at 300 K", "program": "dft", "known_error": "We have no test on magnets or on bands so narrow, and in our tests on 15 crystals without moments and with gaps over 1 eV, HSE06's electron masses were typically 10% from the measured ones, while holes' are less sure."}, "notes": ["HSE06 can hold up moments and open a false gap in a compound that is really a metal, as many with one d electron or a mixed valence are.", "Coordinates of k are in the reciprocal axes of the conventional cell.", "The remaining notes are on the crystal's structure and ground state.", "The measured crystal that matches it was made under high pressure, and may be only metastable at normal pressure.", "r²SCAN binds monovalent Cu in oxides too weakly against divalent Cu and the metal, by about 0.1 eV for each Cu atom in our test against measurement. So it makes Cu₂O unstable against CuO and Cu, though the real one is stable.", "r²SCAN+U can choose the wrong magnetic order, or give one to a crystal that really has none.", "With a U, an order of the d orbitals can distort a crystal far more than it really does."], "caution": "Some of these results are doubtful; see the notes after them.", "structure": {"cell": {"a": 10.324, "c": 6.3}, "sites": [["Ca", "3a", 0, 0, 0], ["Cu", "9e", 0.5, 0, 0], ["V", "3b", 0, 0, 0.5], ["V", "9d", 0.5, 0, 0.5], ["O", "18f", 0.0183, 0.1593, 0.6789], ["O", "18f", 0.0443, 0.2645, 0.074]], "relaxed_in": "r²SCAN+U (U = 1 eV on V)", "starting_structure": "a measured one from the Crystallography Open Database"}, "values": {"electron_mass_mₑ": 1.0, "electron_mass_in_the_lightest_direction_mₑ": 0.66, "electron_mass_in_the_heaviest_direction_mₑ": 1.4, "electron_density_of_states_mass_mₑ": 0.76, "effective_density_of_conduction_states_at_300_K_per_cm3": 1.7e+19, "hole_mass_mₑ": 3.7, "hole_mass_in_the_lightest_direction_mₑ": 3.5, "hole_mass_in_the_heaviest_direction_mₑ": 4.0, "hole_density_of_states_mass_mₑ": 5.4, "effective_density_of_valence_states_at_300_K_per_cm3": 3.2e+20}, "ground_state": {"method": "r²SCAN+U", "program": "dft", "energy_above_hull_meV_per_atom": 14, "magnetic_order": "ferrimagnetic"}, "notes_on_the_results": {"notes": ["Electrons at 300 K, from the DFT code's levels in HSE06, without spin–orbit coupling, which isn't set up here for magnets. The sums are on a k-mesh of 5,184 points, which is filled where there are carriers. HSE06's levels were found at 588 distinct points, and give a gap of 1.64 eV. The electrons lie in one valley at Γ.", "Over all their valleys, the conductivity mass is 1.42 mₑ in the ab plane and 0.66 along c, with a harmonic mean of 1.02. The density-of-states mass is 0.76 mₑ, and so the complexity factor is 0.6, which is that mass over the conductivity mass's harmonic mean in all three directions, both unrounded, to the power 3/2. Somewhere among the calculated states within 0.1 eV of the edge, the band meets the next of its spin.", "The electrons' edge is of the majority spin. The density-of-states mass is that of one band with both spins which would hold as many carriers. The masses are averaged over any magnetic domains, with the moments held in their order, which a real crystal may have lost at 300 K.", "Holes at 300 K, from the DFT code's levels in HSE06, without spin–orbit coupling, which isn't set up here for magnets. The sums are on a k-mesh of 1,728 points, which is filled where there are carriers. HSE06's levels were found at 1,597 distinct points, and give a gap of 1.64 eV. Of the holes, 92% lie in one valley at the zone-boundary point k = (0.5, 0, 0.5) and 8% in two valleys near k = (0.16, 0.35, 0.42), 0.03 eV further from the gap. The valley that holds the edge is spread out in k, with states within 26 meV of the edge up to 0.55 Å⁻¹ from it.", "Over all their valleys, the conductivity mass is 3.52 mₑ in the ab plane and 4.00 along c, with a harmonic mean of 3.67. The density-of-states mass is 5.40 mₑ, and so the complexity factor is 1.8, which is that mass over the conductivity mass's harmonic mean in all three directions, both unrounded, to the power 3/2. Among the calculated states within 0.1 eV of the edge and the valleys within 0.2 eV, the next band of its spin lies at least 0.05 eV lower at the same wavevector.", "HSE06 can misplace one valley against another by 0.1 eV. The assured values, the least that are left with any one moved that far, though none beyond 0.2 eV is moved towards the edge, are 2.44 mₑ for the density-of-states mass and 1.1 for the complexity factor. With such a move either way, of the farther valleys too, or with none, the conductivity mass is estimated at 2.13 to 3.69 mₑ in whichever direction is then lightest, and 2.45 to 4.41 in the heaviest.", "The holes' edge is of the majority spin. The density-of-states mass is that of one band with both spins which would hold as many carriers. The masses are averaged over any magnetic domains, with the moments held in their order, which a real crystal may have lost at 300 K.", "Real carriers in bands so narrow often hop as small polarons, which are left out.", "The remaining notes are on the crystal's structure and ground state.", "The crystal's relaxation began in space group Im-3 with 20 atoms in the primitive cell, and didn't keep that symmetry.", "The crystal comes out as a metal with its U, which suits insulators: a U favours moments, and an order of charges or orbitals that would open a gap can be missed."]}, "run_times": {"this_property": ["HSE06 single point with band energies, 285 runs (20 atoms, 100 k-points, spin-polarised): from 2.7 min (bands at 7 k-points) to 8.8 min (bands at 3 k-points) on 16 vCPUs, summing to 19 h."]}}